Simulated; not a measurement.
{"formula": "Fr4BrCl3", "space_group": "Cmmm", "property": "band gap", "method": {"name": "HSE06, without phonons or spin–orbit coupling, but for the values that name the coupling", "program": "dft"}, "notes": ["The change that spin–orbit coupling makes to the gap is from HSE06 made self-consistent with it.", "Coordinates of k are in the reciprocal axes of the conventional cell.", "The remaining notes are on the crystal's structure and ground state.", "Nearly all the compounds of Fr from which the hull is built are copies of like elements' compounds, so a missing competing phase is likelier than usual."], "values": {"band_gap_eV": 5.27, "gap_type": "indirect, but nearly direct", "valence_top_at": "zone-boundary point k = (0, 1, 0.5)", "conduction_bottom_at": "Γ", "least_direct_gap_eV": 5.3, "least_direct_gap_at": "Γ", "band_gap_with_spin_orbit_eV": 5.06, "least_direct_gap_with_spin_orbit_eV": 5.08}, "structure": {"cell": {"a": 10.105, "b": 14.291, "c": 5.052}, "sites": [["Fr", "4g", 0.2413, 0, 0], ["Fr", "4j", 0, 0.2458, 0.5], ["Br", "2c", 0.5, 0, 0.5], ["Cl", "2d", 0, 0, 0.5], ["Cl", "4e", 0.25, 0.25, 0]], "relaxed_in": "r²SCAN+rVV10", "starting_structure": "a guess, made by putting other elements into another crystal's structure, with its cell estimated from like compounds, by learned potentials and a fit to DFT's volumes"}, "ground_state": {"method": "r²SCAN+rVV10", "program": "dft", "energy_above_hull_meV_per_atom": 52, "band_gap_eV": 4.55, "band_gap_with_spin_orbit_eV": 4.36, "magnetic_order": "none"}, "notes_on_the_results": {"on_the_method": {"known_error": "In our tests on ten ionic halides to which it gave 4 to 6 eV, HSE06 was 1.1 to 2.6 eV narrower than the measured band gap."}}, "run_times": {"this_property": ["HSE06 single point (8 atoms, 16 k-points): 13 s on 16 vCPUs (AMD EPYC).", "HSE06 single point with band energies (8 atoms, 12 k-points, bands at 1 k-point): 12 s on 16 vCPUs (Intel Xeon).", "HSE06+SOC single point with band energies (8 atoms, 12 k-points, bands at 1 k-point): 3.4 min on 32 vCPUs (AMD EPYC).", "Together these used 1.9 vCPU-hours."]}}